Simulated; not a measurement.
{"series": "Crystals in Cmcm with 2 Ca and 2 X in the primitive cell: Hall coefficients", "what_changes": "the element X, and at times its site or the structure's type", "about": "These values are gathered from the members' own records, and the series may have further members that aren't given here. A pair of members is compared in the methods that have both. The methods disagree on it if two put it in opposite orders, each by more than any stated margin, and it's otherwise too close to tell if one is within that margin. Signs are counted likewise. A percentage is null where the mean size is within the margin. Agreement between methods doesn't show that they're right.", "quantities": [{"quantity": "the mean weak-field Hall coefficient at 295 K, for equal mean free paths, in 1e-10 m³/C", "methods_and_checks": ["Plane-wave PAW DFT, on perfect crystals at zero pressure, some of which may really be disordered, or stable only at another pressure or temperature. The main method is r²SCAN. Every method takes the main one's 0 K lattice. The transport is semiclassical, and the scattering isn't calculated: all states are assumed to have equal paths. The mean is a third of the Hall tensor's trace, and is negative for electrons. Our Hall coefficients missed their lab check, which was fixed beforehand for equal paths. In 15 nonmagnetic compounds at room temperature, two of them silicides and none an aluminide, the main method's differed from the measured ones by a median 59%, with one sign wrong, and 5 of 14 elements' signs were wrong too. For equal times the compounds' differed by 57%, with no sign wrong. With the phonons' own scattering they differed by 39%, with no sign wrong, in the 14 that gave a value. Most of the measurements are of films or were read off figures, and three doubtful ones were left out. Other studies of three of our worst misses, which we looked for only afterwards, differ from those used by up to tenfold and lie nearer to ours, so these figures may overstate our errors up to twofold."], "members": [{"member": "CaSi (Cmcm)", "note": "The mean Hall coefficient's sign depends on the scattering: r²SCAN's for equal paths is the opposite of that for equal times, and so may be wrong. In r²SCAN its bands' parts of the mean Hall coefficient for equal paths nearly cancel, so unequal scattering could change even its sign. In r²SCAN its ρλ differs 2.5-fold between directions, so a polycrystal's Hall coefficient can lie far from this mean.", "r²SCAN": -2.68, "PBEsol": -2.68, "LAK": -2.15, "HSE06": -2.63}, {"member": "CaGa (Cmcm)", "note": "In HSE06 the program warned of a possible lower state, with a gap or unpaired spins, though true metals can get that warning too. None was searched for. Its lattice has imaginary harmonic phonons at 295 K in r²SCAN, PBEsol and RPBE, of up to 2.4i meV. Whether the real crystal keeps this structure wasn't calculated. In PBEsol the program warned that its phonons hadn't converged with their meshes. In r²SCAN its ρλ differs 3.9-fold between directions, so a polycrystal's Hall coefficient can lie far from this mean.", "r²SCAN": 4.7, "PBEsol": 2.2, "LAK": 4.67, "HSE06": 4.8, "r²SCAN with spin–orbit coupling": 4.7}, {"member": "CaGe (Cmcm)", "note": "The mean Hall coefficient's sign depends on the scattering: r²SCAN's for equal paths is the opposite of that for equal times and the phonons' own scattering in r²SCAN and RPBE, and so may be wrong. In r²SCAN its bands' parts of the mean Hall coefficient for equal paths nearly cancel, so unequal scattering could change even its sign. In r²SCAN its ρλ differs 2.7-fold between directions, so a polycrystal's Hall coefficient can lie far from this mean.", "r²SCAN": -3.25, "PBEsol": -2.92, "LAK": -3.05, "HSE06": -3.47, "r²SCAN with spin–orbit coupling": -3.2}, {"member": "CaAg (Cmcm)", "note": "In HSE06 the program warned of a possible lower state, with a gap or unpaired spins, though true metals can get that warning too. None was searched for. For a field along at least one axis, the Hall coefficient's sign depends on the scattering.", "r²SCAN": -0.535, "PBEsol": -0.616, "LAK": -0.36, "HSE06": -0.768, "r²SCAN with spin–orbit coupling": -0.499}, {"member": "CaSn (Cmcm)", "note": "For a field along at least one axis, the Hall coefficient's sign depends on the scattering.", "r²SCAN": -7.36, "PBEsol": -6.47, "LAK": -7.88, "HSE06": -7.53, "r²SCAN with spin–orbit coupling": -7.35}, {"member": "CaAu (Cmcm)", "note": "For a field along at least one axis, the Hall coefficient's sign depends on the scattering.", "r²SCAN": -0.556, "PBEsol": -0.551, "LAK": -0.666, "HSE06": -0.319, "r²SCAN with spin–orbit coupling": -0.295}], "agreement": {"margin": 0.05, "all methods": {"on_each_member's_sign": {"agree": 6, "disagree": 0}, "on_each_pair's_order": {"agree": 14, "disagree": 1}}, "PBEsol against r²SCAN": {"on_each_member's_sign": {"agree": 6, "disagree": 0}, "on_each_pair's_order": {"agree": 14, "disagree": 0, "too_close_to_tell": 1}, "mean_difference": -0.226, "mean_absolute_difference_as_percent_of_the_mean_size": 19.9, "mean_absolute_difference_in_changes_between_members_as_percent_of_their_mean_size": 25.8}, "LAK against r²SCAN": {"on_each_member's_sign": {"agree": 6, "disagree": 0}, "on_each_pair's_order": {"agree": 14, "disagree": 0, "too_close_to_tell": 1}, "mean_difference": 0.0408, "mean_absolute_difference_as_percent_of_the_mean_size": 8.2, "mean_absolute_difference_in_changes_between_members_as_percent_of_their_mean_size": 9.0}, "HSE06 against r²SCAN": {"on_each_member's_sign": {"agree": 6, "disagree": 0}, "on_each_pair's_order": {"agree": 14, "disagree": 0, "too_close_to_tell": 1}, "mean_difference": -0.0393, "mean_absolute_difference_as_percent_of_the_mean_size": 5.3, "mean_absolute_difference_in_changes_between_members_as_percent_of_their_mean_size": 5.0}, "r²SCAN with spin–orbit coupling against r²SCAN": {"on_each_member's_sign": {"agree": 5, "disagree": 0}, "on_each_pair's_order": {"agree": 9, "disagree": 0, "too_close_to_tell": 1}, "mean_difference": 0.0714, "mean_absolute_difference_as_percent_of_the_mean_size": 2.2, "mean_absolute_difference_in_changes_between_members_as_percent_of_their_mean_size": 2.1}}}, {"quantity": "the mean weak-field Hall coefficient at 295 K, for equal relaxation times, in 1e-10 m³/C", "methods_and_checks": ["Plane-wave PAW DFT, on perfect crystals at zero pressure, some of which may really be disordered, or stable only at another pressure or temperature. The main method is r²SCAN. Every method takes the main one's 0 K lattice. The transport is semiclassical, and the scattering isn't calculated: all states are assumed to have equal times. The mean is a third of the Hall tensor's trace, and is negative for electrons. Our Hall coefficients missed their lab check, which was fixed beforehand for equal paths. In 15 nonmagnetic compounds at room temperature, two of them silicides and none an aluminide, the main method's differed from the measured ones by a median 59%, with one sign wrong, and 5 of 14 elements' signs were wrong too. For equal times the compounds' differed by 57%, with no sign wrong. With the phonons' own scattering they differed by 39%, with no sign wrong, in the 14 that gave a value. Most of the measurements are of films or were read off figures, and three doubtful ones were left out. Other studies of three of our worst misses, which we looked for only afterwards, differ from those used by up to tenfold and lie nearer to ours, so these figures may overstate our errors up to twofold."], "members": [{"member": "CaSi (Cmcm)", "note": "The mean Hall coefficient's sign depends on the scattering: r²SCAN's for equal paths is the opposite of that for equal times, and so may be wrong. In r²SCAN its bands' parts of the mean Hall coefficient for equal paths nearly cancel, so unequal scattering could change even its sign. In r²SCAN its ρλ differs 2.5-fold between directions, so a polycrystal's Hall coefficient can lie far from this mean.", "r²SCAN": 5.23, "PBEsol": 3.25, "LAK": 8.22, "HSE06": 5.6}, {"member": "CaGa (Cmcm)", "note": "In HSE06 the program warned of a possible lower state, with a gap or unpaired spins, though true metals can get that warning too. None was searched for. Its lattice has imaginary harmonic phonons at 295 K in r²SCAN, PBEsol and RPBE, of up to 2.4i meV. Whether the real crystal keeps this structure wasn't calculated. In PBEsol the program warned that its phonons hadn't converged with their meshes. In r²SCAN its ρλ differs 3.9-fold between directions, so a polycrystal's Hall coefficient can lie far from this mean.", "r²SCAN": 1.97, "PBEsol": 1.06, "LAK": 1.93, "HSE06": 1.94, "r²SCAN with spin–orbit coupling": 1.96}, {"member": "CaGe (Cmcm)", "note": "The mean Hall coefficient's sign depends on the scattering: r²SCAN's for equal paths is the opposite of that for equal times and the phonons' own scattering in r²SCAN and RPBE, and so may be wrong. In r²SCAN its bands' parts of the mean Hall coefficient for equal paths nearly cancel, so unequal scattering could change even its sign. In r²SCAN its ρλ differs 2.7-fold between directions, so a polycrystal's Hall coefficient can lie far from this mean.", "r²SCAN": 2.78, "PBEsol": 2.43, "LAK": 4.97, "HSE06": 2.65, "r²SCAN with spin–orbit coupling": 2.89}, {"member": "CaAg (Cmcm)", "note": "In HSE06 the program warned of a possible lower state, with a gap or unpaired spins, though true metals can get that warning too. None was searched for. For a field along at least one axis, the Hall coefficient's sign depends on the scattering.", "r²SCAN": -0.719, "PBEsol": -0.564, "LAK": -0.804, "HSE06": -0.945, "r²SCAN with spin–orbit coupling": -0.736}, {"member": "CaSn (Cmcm)", "note": "For a field along at least one axis, the Hall coefficient's sign depends on the scattering.", "r²SCAN": -0.142, "PBEsol": -0.652, "LAK": 0.416, "HSE06": -0.269, "r²SCAN with spin–orbit coupling": 0.032}, {"member": "CaAu (Cmcm)", "note": "For a field along at least one axis, the Hall coefficient's sign depends on the scattering.", "r²SCAN": 0.003, "PBEsol": -0.013, "LAK": -0.031, "HSE06": -0.115, "r²SCAN with spin–orbit coupling": -0.026}], "agreement": {"margin": 0.05, "all methods": {"on_each_member's_sign": {"agree": 4, "disagree": 1, "too_close_to_tell": 1}, "on_each_pair's_order": {"agree": 13, "disagree": 2}}, "PBEsol against r²SCAN": {"on_each_member's_sign": {"agree": 5, "disagree": 0, "too_close_to_tell": 1}, "on_each_pair's_order": {"agree": 14, "disagree": 1}, "mean_difference": -0.602, "mean_absolute_difference_as_percent_of_the_mean_size": 36.2, "mean_absolute_difference_in_changes_between_members_as_percent_of_their_mean_size": 33.4}, "LAK against r²SCAN": {"on_each_member's_sign": {"agree": 4, "disagree": 1, "too_close_to_tell": 1}, "on_each_pair's_order": {"agree": 14, "disagree": 1}, "mean_difference": 0.93, "mean_absolute_difference_as_percent_of_the_mean_size": 54.4, "mean_absolute_difference_in_changes_between_members_as_percent_of_their_mean_size": 56.0}, "HSE06 against r²SCAN": {"on_each_member's_sign": {"agree": 5, "disagree": 0, "too_close_to_tell": 1}, "on_each_pair's_order": {"agree": 15, "disagree": 0}, "mean_difference": -0.0435, "mean_absolute_difference_as_percent_of_the_mean_size": 9.2, "mean_absolute_difference_in_changes_between_members_as_percent_of_their_mean_size": 8.1}, "r²SCAN with spin–orbit coupling against r²SCAN": {"on_each_member's_sign": {"agree": 3, "disagree": 0, "too_close_to_tell": 2}, "on_each_pair's_order": {"agree": 9, "disagree": 1}, "mean_difference": 0.0456, "mean_absolute_difference_as_percent_of_the_mean_size": 6.1, "mean_absolute_difference_in_changes_between_members_as_percent_of_their_mean_size": 5.9}}}, {"quantity": "the mean weak-field Hall coefficient at 295 K, for the phonons' own scattering, in 1e-10 m³/C", "methods_and_checks": ["Plane-wave PAW DFT, on perfect crystals at zero pressure, some of which may really be disordered, or stable only at another pressure or temperature. The main method is r²SCAN. The linearised Boltzmann equation was solved at 295 K, at each functional's own 0 K lattice and without spin–orbit coupling, with harmonic phonons and their couplings from density-functional perturbation theory. It leaves out thermal expansion, anharmonicity, defects and all other scattering. The mean is a third of the Hall tensor's trace, and is negative for electrons. Our Hall coefficients missed their lab check, which was fixed beforehand for equal paths. In 15 nonmagnetic compounds at room temperature, two of them silicides and none an aluminide, the main method's differed from the measured ones by a median 59%, with one sign wrong, and 5 of 14 elements' signs were wrong too. For equal times the compounds' differed by 57%, with no sign wrong. With the phonons' own scattering they differed by 39%, with no sign wrong, in the 14 that gave a value. Most of the measurements are of films or were read off figures, and three doubtful ones were left out. Other studies of three of our worst misses, which we looked for only afterwards, differ from those used by up to tenfold and lie nearer to ours, so these figures may overstate our errors up to twofold."], "members": [{"member": "CaSi (Cmcm)", "note": "In r²SCAN its ρλ differs 2.5-fold between directions, so a polycrystal's Hall coefficient can lie far from this mean.", "r²SCAN": -0.081, "PBEsol": -1.14, "RPBE": -1.44}, {"member": "CaGa (Cmcm)", "note": "In HSE06 the program warned of a possible lower state, with a gap or unpaired spins, though true metals can get that warning too. None was searched for. Its lattice has imaginary harmonic phonons at 295 K in r²SCAN, PBEsol and RPBE, of up to 2.4i meV. Whether the real crystal keeps this structure wasn't calculated. In PBEsol the program warned that its phonons hadn't converged with their meshes. In r²SCAN its ρλ differs 3.9-fold between directions, so a polycrystal's Hall coefficient can lie far from this mean. There's no value in r²SCAN, PBEsol and RPBE."}, {"member": "CaGe (Cmcm)", "note": "In r²SCAN its ρλ differs 2.7-fold between directions, so a polycrystal's Hall coefficient can lie far from this mean. With the phonons' scattering, the methods disagree on the mean Hall coefficient's sign.", "r²SCAN": 1.41, "PBEsol": -0.442, "RPBE": 1.09}, {"member": "CaAg (Cmcm)", "note": "In HSE06 the program warned of a possible lower state, with a gap or unpaired spins, though true metals can get that warning too. None was searched for.", "r²SCAN": -0.888, "PBEsol": -0.715, "RPBE": -1.05}, {"member": "CaSn (Cmcm)", "r²SCAN": -0.995, "PBEsol": -1.94, "RPBE": -2.53}, {"member": "CaAu (Cmcm)", "r²SCAN": 0.012, "PBEsol": -0.055, "RPBE": -0.334}], "agreement": {"margin": 0.05, "all methods": {"on_each_member's_sign": {"agree": 3, "disagree": 1, "too_close_to_tell": 1}, "on_each_pair's_order": {"agree": 8, "disagree": 2}}, "PBEsol against r²SCAN": {"on_each_member's_sign": {"agree": 3, "disagree": 1, "too_close_to_tell": 1}, "on_each_pair's_order": {"agree": 8, "disagree": 2}, "mean_difference": -0.75, "mean_absolute_difference_as_percent_of_the_mean_size": 121.0, "mean_absolute_difference_in_changes_between_members_as_percent_of_their_mean_size": 88.3}, "RPBE against r²SCAN": {"on_each_member's_sign": {"agree": 4, "disagree": 0, "too_close_to_tell": 1}, "on_each_pair's_order": {"agree": 9, "disagree": 1}, "mean_difference": -0.744, "mean_absolute_difference_as_percent_of_the_mean_size": 109.9, "mean_absolute_difference_in_changes_between_members_as_percent_of_their_mean_size": 66.3}}}, {"quantity": "the transverse magnetoresistance at 295 K, in 10 T and for a path of 10 nm, in %", "methods_and_checks": ["Plane-wave PAW DFT, on perfect crystals at zero pressure, some of which may really be disordered, or stable only at another pressure or temperature. The main method is r²SCAN. Every method takes the main one's 0 K lattice. The transport is semiclassical, and the scattering isn't calculated: all states are assumed to have equal paths. It's a mean over three axes at right angles, and has no lab check."], "members": [{"member": "CaSi (Cmcm)", "r²SCAN": 0.71, "PBEsol": 0.69, "LAK": 0.77, "HSE06": 0.68}, {"member": "CaGa (Cmcm)", "note": "In HSE06 the program warned of a possible lower state, with a gap or unpaired spins, though true metals can get that warning too. None was searched for. Its lattice has imaginary harmonic phonons at 295 K in r²SCAN, PBEsol and RPBE, of up to 2.4i meV. Whether the real crystal keeps this structure wasn't calculated. In PBEsol the program warned that its phonons hadn't converged with their meshes.", "r²SCAN": 0.74, "PBEsol": 1.0, "LAK": 0.71, "HSE06": 0.79, "r²SCAN with spin–orbit coupling": 1.1}, {"member": "CaGe (Cmcm)", "r²SCAN": 0.6, "PBEsol": 0.77, "LAK": 0.68, "HSE06": 0.63, "r²SCAN with spin–orbit coupling": 0.98}, {"member": "CaAg (Cmcm)", "note": "In HSE06 the program warned of a possible lower state, with a gap or unpaired spins, though true metals can get that warning too. None was searched for.", "r²SCAN": 1.5, "PBEsol": 1.4, "LAK": 1.6, "HSE06": 1.8, "r²SCAN with spin–orbit coupling": 1.8}, {"member": "CaSn (Cmcm)", "r²SCAN": 0.56, "PBEsol": 0.69, "LAK": 0.66, "HSE06": 0.56, "r²SCAN with spin–orbit coupling": 0.97}, {"member": "CaAu (Cmcm)", "r²SCAN": 1.1, "PBEsol": 1.1, "LAK": 1.1, "HSE06": 1.4, "r²SCAN with spin–orbit coupling": 1.4}], "agreement": {"margin": 0.01, "all methods": {"on_each_member's_sign": {"agree": 6, "disagree": 0}, "on_each_pair's_order": {"agree": 11, "disagree": 2, "too_close_to_tell": 2}}, "PBEsol against r²SCAN": {"on_each_member's_sign": {"agree": 6, "disagree": 0}, "on_each_pair's_order": {"agree": 13, "disagree": 1, "too_close_to_tell": 1}, "mean_difference": 0.0733, "mean_absolute_difference_as_percent_of_the_mean_size": 13.1, "mean_absolute_difference_in_changes_between_members_as_percent_of_their_mean_size": 40.1}, "LAK against r²SCAN": {"on_each_member's_sign": {"agree": 6, "disagree": 0}, "on_each_pair's_order": {"agree": 14, "disagree": 1}, "mean_difference": 0.0517, "mean_absolute_difference_as_percent_of_the_mean_size": 7.1, "mean_absolute_difference_in_changes_between_members_as_percent_of_their_mean_size": 15.6}, "HSE06 against r²SCAN": {"on_each_member's_sign": {"agree": 6, "disagree": 0}, "on_each_pair's_order": {"agree": 15, "disagree": 0}, "mean_difference": 0.108, "mean_absolute_difference_as_percent_of_the_mean_size": 13.6, "mean_absolute_difference_in_changes_between_members_as_percent_of_their_mean_size": 41.3}, "r²SCAN with spin–orbit coupling against r²SCAN": {"on_each_member's_sign": {"agree": 5, "disagree": 0}, "on_each_pair's_order": {"agree": 9, "disagree": 0, "too_close_to_tell": 1}, "mean_difference": 0.35, "mean_absolute_difference_as_percent_of_the_mean_size": 38.9, "mean_absolute_difference_in_changes_between_members_as_percent_of_their_mean_size": 12.6}}}]}